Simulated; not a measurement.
{"material": "amorphous Hf₅₁Mg₂₆Lu₂₃ oxide", "family": "amorphous high-κ oxides", "design": {"base": "Hf", "second": "Lu", "second_percent": 23, "third": "Mg", "third_percent": 26, "fourth": null, "fourth_percent": 0, "nitrogen": 0}, "nominal_atomic_percent": {"Hf": 19.43, "Lu": 8.76, "Mg": 9.9, "O": 61.9}, "method": "One cell of this glass, which learned potentials quenched from the melt and DFT then relaxed. One cell's values scatter about the glass's. Springs kept the hot anions from pairing. So fast a quench leaves more disorder than a real glass has, and the composition may really crystallise or unmix. VASP then calculated the cells in r²SCAN+rVV10 at one k-point, without spin. A cell counts as relaxed if no force is over 0.15 eV/Å. A learned potential proposes how the ions follow a strain or a field, and directions in which it slides are pinned. That can leave one cell's modulus a fifth too high. The moduli are Voigt's averages, an upper bound. Neighbours are counted within 1.32 times the cation's usual distance to its three nearest anions, and their means are over the cations. The mean bond length averages each kind of bond's median. The formation energy is from the elements' crystals and molecules, whose runs had their own cutoff and k-meshes, with no correction. The electrons' responses are plain r²SCAN's. The spectrum is of independent electrons on a finer mesh, with the empty bands raised by HSE06's shift. Tauc's line is fitted where α is 30,000 to 200,000 per cm, and no gap is given where it ends well below the cells' lowest transitions. The index is at 633 nm, from ε∞ in a finite field, with that spectrum's dispersion.", "check_against_measurements": {"summary": "Against measurements on dense films and bulk glasses of oxides and oxynitrides, this method's mean error, and its root-mean-square error in a change, were: density 1% low and 5% (45 cases); Young's modulus 18% low and 21% (29 cases); index 1% high and 3% (34 cases); dielectric constant κ 3% low and 37% (76 cases); Tauc gap 13% low and 23% (31 cases, and 1 with no value). Over amorphous materials of all sorts, they were 1% high and 2% for 50 bond lengths, and 1% high and 13% for 53 coordination numbers. No formation energy or thermal conductivity was compared.", "properties": {"density": {"bar": "met", "least_change_taken_as_resolved": "12%"}, "Young's modulus": {"bar": "missed, with an error in a change of 21% (23% among films), against a bar of 11% and 64% for predicting no change", "least_change_taken_as_resolved": "26%"}, "refractive index": {"bar": "missed, with an error in a change of 4.1% among films, against a bar of 3.5% and 19% for predicting no change", "least_change_taken_as_resolved": "7%"}, "dielectric constant κ": {"bar": "missed, with an error in a change of 37% (45% among films), against a bar of 15% and 90% for predicting no change", "least_change_taken_as_resolved": "57%"}, "Tauc gap": {"bar": "missed, with an error in a change of 23%, against a bar of 9% and 39% for predicting no change", "least_change_taken_as_resolved": "26%"}, "mean bond length": {"bar": "missed, with an error in a change of 2.7% among films, against a bar of 2% and 22% for predicting no change", "least_change_taken_as_resolved": "4%"}, "mean coordination number": {"bar": "missed, with an error in a change of 13% (15% among films), against a bar of 10% and 69% for predicting no change", "least_change_taken_as_resolved": "17%"}}}, "atoms_in_the_cell": {"Hf": 20, "Lu": 8, "Mg": 10, "O": 62}, "density_g_per_cm3": 8.462, "youngs_modulus_gpa": 147.048, "mean_coordination": 6.105, "mean_bond_length_angstrom": 2.126, "formation_energy_ev_per_atom": -3.578, "bulk_modulus_gpa": 118.738, "shear_modulus_gpa": 56.837, "failures": [], "structure_from_the_learned_potential": {"cubic_cell_side_angstrom": 10.745, "positions_angstrom": {"Hf": [[1.54, 0.865, 3.709], [8.697, 2.189, 9.359], [10.024, 9.772, 1.57], [5.158, 9.235, 6.85], [3.861, 3.669, 9.541], [6.579, 4.063, 0.901], [10.365, 0.908, 6.29], [1.245, 6.957, 1.366], [4.231, 9.375, 1.415], [3.92, 5.469, 6.236], [7.246, 9.277, 9.509], [5.165, 0.051, 4.059], [3.936, 2.202, 2.004], [7.341, 0.726, 1.612], [0.857, 3.919, 0.554], [1.527, 4.648, 3.834], [1.502, 1.217, 9.698], [9.215, 2.748, 3.231], [1.274, 3.952, 7.374], [7.87, 7.452, 6.847]], "Lu": [[3.368, 7.854, 4.137], [1.839, 9.5, 6.487], [2.176, 9.06, 9.581], [5.017, 6.982, 9.862], [3.951, 2.131, 6.334], [7.082, 7.659, 1.842], [8.931, 6.02, 9.621], [9.068, 4.321, 6.42]], "Mg": [[8.364, 9.932, 4.702], [4.146, 5.58, 1.9], [6.237, 4.074, 7.681], [0.464, 6.722, 6.55], [10.209, 9.586, 8.733], [1.347, 6.285, 9.049], [5.151, 0.888, 9.772], [6.121, 3.484, 4.095], [7.06, 0.997, 7.13], [10.52, 8.076, 4.256]], "O": [[9.355, 1.027, 1.973], [10.592, 3.87, 2.377], [8.082, 4.116, 10.212], [4.598, 5.182, 8.23], [4.65, 7.276, 5.918], [2.225, 5.078, 1.617], [7.006, 8.905, 5.776], [10.544, 1.807, 4.42], [10.607, 2.462, 10.193], [4.995, 3.912, 2.436], [0.448, 10.368, 10.496], [3.312, 5.669, 4.08], [8.117, 3.666, 4.616], [2.447, 2.351, 8.174], [7.36, 2.713, 2.26], [5.329, 3.986, 5.894], [7.193, 1.531, 10.484], [8.737, 0.197, 8.799], [4.949, 5.027, 10.743], [8.948, 8.735, 3.073], [10.442, 5.386, 8.011], [2.165, 5.855, 7.22], [3.235, 0.216, 2.773], [5.265, 8.947, 3.076], [0.613, 10.007, 2.999], [4.69, 1.998, 4.041], [10.372, 2.713, 7.342], [5.394, 9.264, 10.511], [10.522, 8.076, 0.675], [0.829, 8.145, 8.194], [8.78, 8.196, 8.48], [0.803, 0.154, 7.989], [6.103, 10.511, 8.361], [7.275, 7.261, 10.458], [7.983, 9.703, 0.725], [9.411, 6.982, 5.723], [8.494, 0.776, 5.906], [4.996, 2.495, 8.303], [0.64, 6.454, 3.188], [7.109, 0.228, 3.581], [2.621, 3.753, 5.803], [4.895, 2.566, 0.197], [1.921, 4.432, 9.428], [3.79, 9.637, 5.237], [2.654, 7.183, 10.309], [0.299, 4.669, 5.456], [4.926, 7.304, 1.318], [7.19, 5.574, 1.958], [1.954, 0.823, 5.623], [0.077, 5.685, 10.737], [5.298, 0.528, 1.688], [10.418, 9.737, 5.651], [5.457, 0.505, 6.055], [3.459, 9.214, 7.926], [3.165, 0.121, 10.295], [2.6, 8.31, 2.055], [2.403, 2.539, 0.375], [1.557, 7.834, 5.249], [2.17, 2.729, 3.088], [6.157, 7.95, 8.173], [7.631, 5.57, 7.555], [7.748, 2.806, 7.721]]}}, "structure_relaxed_by_dft": {"cubic_cell_side_angstrom": 10.678, "positions_angstrom": {"Hf": [[1.605, 0.892, 3.758], [8.75, 2.226, 9.091], [10.009, 9.734, 1.632], [5.098, 9.217, 6.898], [3.85, 3.634, 9.522], [6.543, 4.13, 0.931], [10.349, 1.005, 6.277], [1.221, 6.866, 1.382], [4.084, 9.375, 1.341], [3.894, 5.447, 6.173], [7.178, 9.116, 9.543], [5.165, 0.005, 4.037], [3.979, 2.164, 1.97], [7.307, 0.726, 1.526], [0.81, 3.868, 0.634], [1.458, 4.511, 3.846], [1.56, 1.221, 9.731], [9.099, 2.556, 3.449], [1.284, 3.948, 7.377], [7.628, 7.381, 6.751]], "Lu": [[3.327, 7.822, 4.097], [1.899, 9.385, 6.557], [1.679, 9.024, 9.717], [4.758, 6.977, 9.751], [3.955, 2.114, 6.326], [6.941, 7.701, 1.891], [8.822, 5.967, 9.514], [8.979, 4.405, 6.343]], "Mg": [[8.408, 9.868, 4.582], [4.099, 5.553, 1.92], [6.185, 4.03, 7.654], [0.442, 6.64, 6.512], [9.979, 9.395, 7.894], [1.302, 6.238, 9.005], [5.404, 0.965, 9.591], [6.043, 3.537, 4.081], [7.258, 0.902, 6.836], [10.378, 7.805, 4.233]], "O": [[9.255, 0.931, 2.153], [10.481, 3.693, 2.424], [7.961, 4.025, 10.074], [4.524, 5.13, 8.183], [4.777, 7.207, 5.854], [2.199, 5.033, 1.622], [6.998, 9.016, 5.78], [0.099, 2.108, 4.52], [10.58, 2.497, 10.074], [4.967, 3.892, 2.419], [0.46, 10.651, 0.181], [3.245, 5.639, 4.065], [7.991, 3.79, 4.541], [2.462, 2.351, 8.139], [7.356, 2.68, 2.155], [5.271, 3.964, 5.87], [7.409, 1.174, 10.181], [8.975, 0.471, 7.979], [4.88, 5.022, 0.022], [8.928, 8.552, 3.08], [10.363, 5.346, 8.008], [2.17, 5.84, 7.186], [3.243, 0.189, 2.794], [5.131, 8.853, 3.069], [0.524, 10.028, 3.22], [4.699, 1.968, 4.01], [10.291, 2.75, 7.357], [5.423, 9.25, 10.492], [0.016, 8.183, 0.484], [0.721, 8.001, 8.078], [8.617, 8.118, 8.354], [0.928, 10.671, 8.177], [6.24, 10.411, 8.246], [7.214, 7.188, 10.433], [8.042, 9.574, 0.752], [9.242, 6.851, 5.729], [8.601, 1.119, 5.264], [4.995, 2.467, 8.274], [0.551, 6.324, 3.168], [7.061, 0.03, 3.431], [2.576, 3.706, 5.747], [5.065, 2.53, 0.187], [1.913, 4.423, 9.402], [3.758, 9.579, 5.291], [2.546, 7.159, 10.265], [0.305, 4.742, 5.494], [4.767, 7.303, 1.261], [7.042, 5.619, 2.067], [1.87, 0.768, 5.724], [10.667, 5.619, 0.08], [5.281, 0.498, 1.667], [10.195, 9.676, 5.931], [5.467, 0.534, 6.023], [3.451, 9.04, 8.037], [3.079, 10.621, 10.427], [2.476, 8.286, 2.099], [2.514, 2.573, 0.358], [1.475, 7.801, 5.22], [2.228, 2.701, 3.0], [6.055, 7.859, 8.156], [7.526, 5.525, 7.561], [7.693, 2.805, 7.502]]}}, "run_times": ["melt and quench on the learned potential PET-MAD-S 1.6 (with VASP's single points, to correct its pressure), 6 runs (97 to 102 atoms): 7,687 to 12,586 s each on 4 vCPUs (AMD EPYC).", "r²SCAN+rVV10 relaxation in VASP, 6 runs (97 to 102 atoms): 1,130 to 5,056 s each on 16 vCPUs (AMD EPYC).", "r²SCAN response to a field in VASP, 4 runs (97 to 102 atoms): 2,420 to 4,244 s each on 16 vCPUs (AMD EPYC).", "r²SCAN+rVV10 force constants in VASP, 4 runs (97 to 102 atoms): 1,100 to 1,847 s each on 16 vCPUs (AMD EPYC).", "r²SCAN+rVV10 elastic constants in VASP, 5 runs (97 to 102 atoms): 1,272 to 3,055 s each on 16 vCPUs (AMD EPYC, Intel Xeon).", "HSE06 levels in VASP, 4 runs (97 to 102 atoms): 384 to 939 s each on 16 vCPUs (AMD EPYC).", "r²SCAN optical spectrum in VASP, 4 runs (97 to 102 atoms): 591 to 1,731 s each on 16 vCPUs (AMD EPYC, Intel Xeon).", "r²SCAN+rVV10 elastic constants in VASP, with no result: 2,591 s on 16 vCPUs (AMD EPYC)."]}